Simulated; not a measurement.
{"formula": "Ti2VRh9", "space_group": "P4/mmm", "property": "electric field gradients and quadrupole couplings", "method": {"name": "r²SCAN", "program": "dft", "known_error": "In our tests on 74 crystals, 83 quadrupole couplings of various elements lay typically 10% from the measured ones, and within 25% four times in five, though small ones can be far off."}, "notes": ["The gradients are for atoms at rest. Vzz is the tensor's principal value of largest size. A coupling is the size of eQVzz/h, for the isotope's tabulated quadrupole moment Q (Stone, IAEA, INDC(NDS)-0833, 2021). A site's number counts its element's sites in the structure's order."], "caution": "Some of these results are doubtful; see the notes after them.", "values": {"sites": {"Ti": {"Vzz_1e21_V_per_m2": 0.12, "asymmetry": 0.0, "isotope": "49Ti", "quadrupole_coupling_size_MHz": 0.693, "highest_NQR_line_MHz": 0.149}, "V": {"Vzz_1e21_V_per_m2": -0.12, "asymmetry": 0.0, "Vzz_axis": "along c", "isotope": "51V", "quadrupole_coupling_size_MHz": 0.156, "highest_NQR_line_MHz": 0.033}, "Rh1": {"Vzz_1e21_V_per_m2": -2.24, "asymmetry": 0.0}, "Rh2": {"Vzz_1e21_V_per_m2": -3.62, "asymmetry": 0.07}, "Rh3": {"Vzz_1e21_V_per_m2": -3.53, "asymmetry": 0.0}, "Rh4": {"Vzz_1e21_V_per_m2": -2.72, "asymmetry": 0.05}}}, "structure": {"cell": {"a": 3.804, "c": 11.424}, "sites": [["Ti", "2g", 0, 0, 0.3343], ["V", "1a", 0, 0, 0], ["Rh", "1c", 0.5, 0.5, 0], ["Rh", "2e", 0, 0.5, 0.5], ["Rh", "2h", 0.5, 0.5, 0.3314], ["Rh", "4i", 0, 0.5, 0.1619]], "relaxed_in": "r²SCAN", "starting_structure": "a calculated one from the Alexandria database"}, "ground_state": {"method": "r²SCAN", "program": "dft", "energy_above_hull_meV_per_atom": 0, "magnetic_order": "none"}, "notes_on_the_results": {"notes": ["By Löwdin's projections, V's d orbitals hold 3.79 electrons, and dxy + dx²−y² − (dxz + dyz)/2 − dz² is +0.01, with z along the axis of Vzz. These counts move charge from anions to cations, so they compare only between sites with like neighbours, and to about 0.03 electron. A positive imbalance makes Vzz more positive, but uneven p orbitals, which aren't counted, often outweigh it.", "At Ti, Rh1, Rh2, Rh3 and Rh4, a coarser mesh of k-points may change the gradient by up to a quarter, or by 0.04 × 10²¹ V/m² where it is small."]}, "run_times": {"this_property": ["r²SCAN single point with electric field gradients (12 atoms, 1,152 k-points): 17 s on 16 vCPUs (AMD EPYC).", "r²SCAN single point with electric field gradients (12 atoms, 486 k-points): 26 s on 4 vCPUs (AMD EPYC).", "r²SCAN single point (12 atoms, 486 k-points): 35 s on 4 vCPUs (AMD EPYC).", "Together these used 8.6 vCPU-minutes."]}}